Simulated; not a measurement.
{"formula": "Sr3In2Si2", "space_group": "Immm", "property": "relaxed structure and formation energy", "method": {"name": "r²SCAN", "program": "dft", "known_error": "On alloys and other crystals with few anions or none in our tests, it missed measured formation enthalpies by 0.05 eV per atom and volumes by 1.5% on average. Its competing phases and elements may have used any of our builds. Put on one zero, their energies agreed within 0.13 meV per atom in nine of ten, but about one magnetic run in fifty ended in another state."}, "notes": ["A learned potential took the relaxation's first steps, and DFT finished it. No distortion of lower symmetry was looked for, except any that an order of spins or orbitals brings, so the crystal may be unstable against one.", "The hull is built from a list of measured and predicted phases of these elements, in the same method. Most of those were relaxed by a learned potential and then loosely by DFT, which in a few left the potential's cell as it was.", "The states at the Fermi level are averaged over about 0.1 eV.", "A label such as Sr1 counts that element's sites, in the structure's order.", "The formation energy is relative to fcc Sr (ferromagnetic in r²SCAN, unlike the real metal; the moments lower that metal by about 8 meV per Sr atom), tetragonal In and diamond Si.", "Our list of phases has no other structure of this formula, so none was compared."], "values": {"formation_energy_eV_per_atom": -0.512, "energy_above_hull_meV_per_atom": 67, "cohesive_energy_eV_per_atom": 3.3, "band_gap_eV": 0.0, "states_at_fermi_level_per_eV_per_atom": 0.26, "unenhanced_sommerfeld_coefficient_mJ_per_K2_per_mol_of_atoms": 0.61, "density_g_per_cm3": 4.31, "volume_Å3_per_atom": 30.17, "magnetic_order": "none", "dimensions_of_bonding": 3, "is_polar": false, "nearest_neighbours_Å": {"In–Si": 2.65, "Sr–Si": 3.32, "Sr–In": 3.37}, "neighbours": {"Sr1": "8 In at 3.55 Å and 4 Si at 3.81 Å", "Sr2": "5 Si (1 at 3.32 and 4 at 3.36 Å), 2 In at 3.37 Å and 4 Sr at 4.12 Å", "In": "2 Si at 2.65 Å, 1 In at 2.79 Å and 6 Sr (2 at 3.37 and 4 at 3.55 Å)", "Si": "2 In at 2.65 Å (110° apart) and 7 Sr (1 at 3.32, 4 at 3.36 and 2 at 3.81 Å)"}, "lowest_mixture_of_other_formulas": [{"formula": "SrSi", "space_group": "Cmcm", "share_of_atoms": 0.571, "formation_energy_eV_per_atom": -0.547, "structure_is_from": "the Materials Project"}, {"formula": "SrIn2", "space_group": "P6_3/mmc", "share_of_atoms": 0.429, "formation_energy_eV_per_atom": -0.621, "structure_is_from": "the Materials Project"}], "energy_above_that_mixture_meV_per_atom": 67}, "structure": {"cell": {"a": 4.343, "b": 4.875, "c": 19.949}, "sites": [["Sr", "2a", 0, 0, 0], ["Sr", "4j", 0.5, 0, 0.1869], ["In", "4i", 0, 0, 0.4301], ["Si", "4j", 0.5, 0, 0.3535]], "relaxed_in": "r²SCAN", "before_relaxation": {"source": "a calculated one from the Alexandria database", "space_group": "Immm", "cell": {"a": 4.351, "b": 4.868, "c": 20.074}, "sites": [["Sr", "2a", 0, 0, 0], ["Sr", "4j", 0.5, 0, 0.1875], ["In", "4i", 0, 0, 0.4296], ["Si", "4j", 0.5, 0, 0.3523]]}}, "notes_on_the_results": {"notes": ["The relaxed crystal is itself among the listed phases, one built by analogy with a form of Sr₃Al₂Si₂.", "No moments survive from a start with parallel spins.", "Its electrons could fill whole bands, but these overlap the next by at least 1.60 eV."]}, "run_times": {"relaxation_and_ground_state": ["The learned potential PET-MAD, first guess at the structure, which DFT may not use (7 atoms): 11 s on 4 vCPUs (Intel Xeon).", "r²SCAN single point, 4 runs (7 atoms): from 8 s (160 k-points, light settings) to 18 s (480 k-points) on 4 vCPUs (AMD EPYC), summing to 53 s.", "r²SCAN relaxation (7 atoms, 240 k-points, 6 steps): 10 s on 16 vCPUs (AMD EPYC).", "r²SCAN single point with band energies (7 atoms, 200 k-points, bands at 220 k-points): 9 s on 16 vCPUs (AMD EPYC).", "Together these used 9.3 vCPU-minutes."]}}